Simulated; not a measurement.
{"formula": "Ba4GaTaO8", "space_group": "Cmmm", "property": "quasiparticle band gap", "method": {"name": "G₀W₀ from r²SCAN, without phonons or spin–orbit coupling, but for the values that name the coupling", "program": "dft", "known_error": "In our tests on 47 oxides of early transition metals, G₀W₀ from r²SCAN was nearly always too wide: by 0.3 eV on average against ten band gaps, and by 1.2 against 37 edges of absorption. With Ti, V or Cr that is probably partly because our basis is incomplete."}, "notes": ["For the gap with spin–orbit coupling, each band edge is moved as the coupling moves it in r²SCAN.", "Excitons absorb light below this gap: by some tens of meV in a covalent semiconductor, by up to several tenths of an eV in an oxide, and by 1 to 4 eV where molecular ions or separate groups, such as NO₂⁻ or VO₄³⁻, hold them.", "The DFT code gives the quasiparticle levels, and our own scripts extrapolate them in plane waves and k-points and interpolate them onto a denser mesh of k-points.", "Coordinates of k are in the reciprocal axes of the conventional cell."], "values": {"band_gap_eV": 5.28, "gap_type": "direct, or nearly so", "valence_top_at": "zone-boundary point k = (0, 1, 0)", "conduction_bottom_at": "zone-boundary point k = (0, 1, 0)", "least_direct_gap_eV": 5.28, "numerical_error_eV": 0.11, "quasiparticle_weight_at_valence_top": 0.76, "quasiparticle_weight_at_conduction_bottom": 0.85, "gap_between_the_same_states_in_r²SCAN_eV": 3.82, "gap_between_the_same_states_with_bare_exchange_eV": 13.0, "band_gap_with_spin_orbit_eV": 5.26, "least_direct_gap_with_spin_orbit_eV": 5.26}, "structure": {"cell": {"a": 5.76, "b": 13.257, "c": 5.75}, "sites": [["Ba", "4i", 0, 0.3527, 0], ["Ba", "4j", 0, 0.144, 0.5], ["Ga", "2a", 0, 0, 0], ["Ta", "2c", 0.5, 0, 0.5], ["O", "4i", 0, 0.1483, 0], ["O", "4j", 0, 0.348, 0.5], ["O", "8o", 0.2559, 0, 0.2557]], "relaxed_in": "r²SCAN", "starting_structure": "a calculated one, made by putting other elements into a structure from the Materials Project or the Crystallography Open Database and relaxing it with the learned potential PET-OMat"}, "ground_state": {"method": "r²SCAN", "program": "dft", "energy_above_hull_meV_per_atom": 0, "band_gap_eV": 3.81, "band_gap_with_spin_orbit_eV": 3.79, "magnetic_order": "none"}, "notes_on_the_results": {"notes": ["Other k-points, in another valley or along a flat band, lie so near an edge in energy that whether the gap is direct is too close to tell. Taken at face value, the valence band is about as high at Γ as at the zone-boundary point k = (0, 1, 0), and the conduction band is 0.07 eV higher at the zone-boundary point k = (0, 0, 0.5) than at the zone-boundary point k = (0, 1, 0).", "On 36 k-points, with the screening and the empty bands cut off at 100 eV, G₀W₀'s gap is an unconverged 4.66 eV. Extrapolating the mesh, from 15 and 36 points, changes that by 0.00 eV. Extrapolating the basis, by runs with harder PAW files and cutoffs of up to 260 eV on a coarser mesh, and by a remainder that is fitted to higher cutoffs in small cells, changes it by +0.62 eV. The numerical error is about ±0.11 eV, mostly from the basis."]}, "run_times": {"this_property": ["G₀W₀@r²SCAN quasiparticle energies with their ground state, 4 runs (14 atoms): from 17 s (4 k-points, 555 bands, 100 eV screening cutoff) to 1.8 min (4 k-points, 1,125 bands, 165 eV screening cutoff) on 4 vCPUs (Intel Xeon), summing to 4.0 min.", "G₀W₀@r²SCAN quasiparticle energies with their ground state, 2 runs (14 atoms): 32 s (36 k-points, 555 bands, 100 eV screening cutoff) and 73 s (4 k-points, 2,158 bands, 260 eV screening cutoff) on 16 vCPUs (Intel Xeon).", "r²SCAN single point with band energies (14 atoms, 48 k-points, bands at 13 k-points): 13 s on 4 vCPUs (Intel Xeon).", "r²SCAN+SOC single point with band energies (14 atoms, 48 k-points, with a search for the band edges over many further k-points): 22 s on 16 vCPUs (Intel Xeon).", "Together these used 51 vCPU-minutes."]}}